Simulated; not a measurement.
{"formula": "C4H12O3P2", "space_group": "C2/c", "property": "relaxed structure and formation energy", "method": {"name": "r²SCAN+rVV10", "program": "dft", "known_error": "On molecular and organic crystals with hydrogen in our tests, none with a Hubbard U, it put 14 formation energies 0.1 eV per atom below their measured enthalpies, and made volumes 5% too small, on average. Its competing phases and elements may have used any of our builds. Put on one zero, their energies agreed within 0.13 meV per atom in nine of ten, but about one magnetic run in fifty ended in another state."}, "notes": ["The hull is built from a list of measured and predicted phases of these elements, in the same method. Most of those were relaxed by a learned potential and then loosely by DFT, which in a few left the potential's cell as it was.", "The formation energy leaves out zero-point energy, which matters with so much hydrogen.", "The cohesive energy is relative to free atoms, and not to free molecules.", "The groups are judged by their atoms' distances, and leave out bonds to metals.", "A label such as C1 counts that element's sites, in the structure's order.", "The formation energy is relative to graphite, H₂ molecules, black P (measured enthalpies usually start from red P or else from white P, which lies higher) and O₂ molecules.", "In a crystal of molecules, the gap in r²SCAN+rVV10 was typically 35 to 45% narrower than by G₀W₀ in our tests."], "caution": "Some of these results are doubtful; see the notes after them.", "structure": {"cell": {"a": 7.886, "b": 8.48, "c": 11.989, "beta": 109.44}, "sites": [["C", "8f", -0.0001, 0.2059, 0.0315], ["C", "8f", 0.2597, 0.4101, 0.1876], ["H", "8f", 0.0157, 0.2627, 0.9537], ["H", "8f", 0.1047, 0.1168, 0.0641], ["H", "8f", 0.1328, 0.1516, 0.4922], ["H", "8f", 0.1596, 0.1957, 0.781], ["H", "8f", 0.209, 0.0402, 0.8871], ["H", "8f", 0.2865, 0.4959, 0.2589], ["P", "8f", 0.0269, 0.3586, 0.1379], ["O", "4e", 0, 0.2653, 0.25], ["O", "8f", 0.1009, 0.4924, 0.4001]], "relaxed_in": "r²SCAN+rVV10", "before_relaxation": {"source": "a calculated one from the Materials Project", "space_group": "C2/c", "cell": {"a": 8.778, "b": 9.733, "c": 13.125, "beta": 105.89}, "sites": [["C", "8f", 0.0083, 0.221, 0.0536], ["C", "8f", 0.2294, 0.4121, 0.182], ["H", "8f", 0.0283, 0.2632, 0.9807], ["H", "8f", 0.098, 0.1421, 0.0858], ["H", "8f", 0.1104, 0.1755, 0.465], ["H", "8f", 0.1949, 0.1769, 0.7875], ["H", "8f", 0.2429, 0.0479, 0.8891], ["H", "8f", 0.2482, 0.4921, 0.2428], ["P", "8f", 0.0239, 0.3621, 0.1446], ["O", "4e", 0, 0.2827, 0.25], ["O", "8f", 0.0919, 0.4756, 0.3921]]}}, "values": {"formation_energy_eV_per_atom": -0.635, "energy_above_hull_meV_per_atom": 0, "cohesive_energy_eV_per_atom": 4.18, "band_gap_eV": 6.2, "gap_is_direct": true, "least_direct_gap_eV": 6.2, "density_g_per_cm3": 1.49, "volume_Å3_per_atom": 9.0, "magnetic_order": "none", "covalent_groups_of_non_metals_per_formula_unit": {"C4H12O3P2": 1}, "dimensions_of_bonding": 0, "is_polar": false, "nearest_neighbours_Å": {"C–H": 1.09, "P–O": 1.49}, "neighbours": {"C1 and C2": "3 H at 1.09 Å and 1 P at 1.78 to 1.79 Å", "H1, H2, H3, H4, H5 and H6": "1 C at 1.09 Å", "P": "2 O at 1.49 and 1.63 Å and 2 C at 1.78 and 1.79 Å", "O1": "2 P at 1.63 Å (122° apart)", "O2": "1 P at 1.49 Å"}, "lowest_mixture_of_other_formulas": [{"formula": "CH5PO3", "space_group": "P2_1/c", "share_of_atoms": 0.476, "formation_energy_eV_per_atom": -1.091, "structure_is_from": "the Materials Project"}, {"formula": "CH4", "space_group": "I-43m", "share_of_atoms": 0.417, "formation_energy_eV_per_atom": -0.258, "structure_is_from": "the Materials Project"}, {"formula": "C", "share_of_atoms": 0.059}, {"formula": "P", "share_of_atoms": 0.048}], "energy_above_that_mixture_meV_per_atom": -8}, "notes_on_the_results": {"notes": ["DFT reaches this structure both by itself and after a learned potential has taken the relaxation's first steps. No distortion of lower symmetry was looked for, except any that an order of spins or orbitals brings, so the crystal may be unstable against one.", "Through its 2 C and 2 O, P shares a corner with 1 P (P–O–P 122°).", "The strongest bonds, judged by their lengths, form separate C₄H₁₂P₂O₃ groups, and the shortest contact between those is H–H at 2.25 Å. Between atoms other than H it is C–O at 3.24 Å.", "Learned potentials relaxed some other structures of this formula and put them higher, and DFT didn't calculate them, so one may still be lower.", "The relaxed crystal is itself among the listed phases, one from OQMD.", "No moments survive from a start with parallel spins.", "The band gap is direct, at Γ."]}, "run_times": {"relaxation_and_ground_state": ["The learned potential PET-MAD, first guess at the structure, which DFT may not use (42 atoms): 24 s on 4 vCPUs (Intel Xeon).", "r²SCAN+rVV10 single point, 2 runs (42 atoms, 24 k-points, spin-polarised): 7 to 12 s each on 16 vCPUs (AMD EPYC).", "r²SCAN+rVV10 relaxation, 4 runs (42 atoms): from 10 s (24 k-points, 3 steps) to 19 s (12 k-points, 12 steps) on 16 vCPUs (AMD EPYC), summing to 61 s.", "r²SCAN+rVV10 single point with band energies, 2 runs (42 atoms, 24 k-points): 6 s (bands at 5 k-points) and 13 s (bands at 72 k-points) on 16 vCPUs (AMD EPYC).", "Together these used 28 vCPU-minutes."]}}